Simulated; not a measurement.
{"formula": "Cu2Al2Se3S", "space_group": "C2", "property": "dielectric response", "method": {"name": "r²SCAN perturbation theory, at 0 K", "program": "dft", "known_error": "In our tests against measurements, in r²SCAN, electronic permittivities over 5, in transition metals' compounds, were typically 16% too high (12 crystals), and static ones under 20 in those compounds were 13% off (10, mostly measured at room temperature)."}, "notes": ["Our six compounds of Cu had electronic permittivities 15 to 38% too high.", "The indices and the reflectance, at normal incidence, hold well below the gap and above the vibrations, and the polarisability is by Clausius and Mossotti's relation. A single permittivity is a mean over directions, and the single index and the reflectance follow from the mean electronic permittivity. The principal indices are listed lowest first, and the birefringence is their spread.", "Tensors have x along a and y in the plane of a and b, and a Born tensor is that of the atom at its site's listed position, with a row for each direction of the field. An element's sites are numbered in the structure's order.", "The listed frequencies are harmonic, at Γ and transverse, with each degenerate set given once. Stability away from Γ wasn't calculated.", "The static permittivity is for a cell that keeps its shape, so it leaves out any part from a piezoelectric strain.", "The remaining notes are on the crystal's structure and ground state.", "r²SCAN puts Cu's and Ag's filled d levels too high, so such a compound's gap is typically 0.6 to 1.1 eV too narrow, and can close."], "values": {"static_permittivity": 8.66, "electronic_permittivity": 6.71, "ionic_permittivity": 1.95, "refractive_index": 2.59, "principal_refractive_indices": [2.572, 2.595, 2.607], "birefringence": 0.035, "reflectance_below_the_gap": 0.196, "electronic_polarisability_Å3_per_formula_unit": 26.0, "static_permittivity_tensor": [[8.7, 0, 0.16], [0, 8.55, 0], [0.16, 0, 8.74]], "electronic_permittivity_tensor": [[6.62, 0, 0.02], [0, 6.73, 0], [0.02, 0, 6.79]], "born_charges_e": [{"site": "Cu", "mean": 0.77, "tensor": [[0.79, 0.09, -0.06], [0.02, 0.76, 0.16], [-0.04, 0.01, 0.76]]}, {"site": "Al", "mean": 2.59, "tensor": [[2.64, 0.01, 0.05], [-0.01, 2.56, 0.05], [0.06, -0.06, 2.58]]}, {"site": "Se1", "mean": -1.64, "tensor": [[-1.18, 0, -0.24], [0, -1.53, 0], [-0.32, 0, -2.2]]}, {"site": "Se2", "mean": -1.64, "tensor": [[-1.61, -0.49, -0.1], [-0.53, -1.72, -0.24], [-0.09, -0.29, -1.58]]}, {"site": "S", "mean": -1.81, "tensor": [[-2.44, 0, 0.46], [0, -1.67, 0], [0.46, 0, -1.33]]}], "infrared_active_frequencies_cm-1": [66, 71, 97, 97, 116, 124, 162, 167, 182, 185, 186, 188, 245, 248, 279, 338, 346, 364, 366, 409, 412], "permittivity_that_each_adds": [0.0, 0.0, 0.01, 0.01, 0.01, 0.05, 0.04, 0.04, 0.06, 0.06, 0.1, 0.0, 0.04, 0.0, 0.06, 0.42, 0.18, 0.19, 0.16, 0.14, 0.37], "other_optical_frequencies_cm-1": [], "highest_polar_longitudinal_frequency_cm-1": 448}, "structure": {"cell": {"a": 12.183, "b": 5.519, "c": 5.516, "beta": 116.53}, "sites": [["Cu", "4c", 0.1179, 0, 0.8518], ["Al", "4c", 0.1226, 0.4793, 0.3786], ["Se", "2a", 0, 0.7332, 0], ["Se", "4c", 0.2502, 0.734, 0.7502], ["S", "2b", 0, 0.2471, 0.5]], "relaxed_in": "r²SCAN", "starting_structure": "a calculated one from the Open Quantum Materials Database"}, "ground_state": {"method": "r²SCAN", "program": "dft", "energy_above_hull_meV_per_atom": 4, "magnetic_order": "none"}, "notes_on_the_results": {"notes": ["Of the 1.95 that the ions add to the mean permittivity, 0.42 comes from the vibration at 338 cm⁻¹ (kinetic energy 73% Al and 27% Se), 0.37 from that at 412 cm⁻¹ (51% S and 48% Al) and 0.19 from that at 364 cm⁻¹ (85% Al and 13% Se). The lowest vibration that adds 0.1 or more is at 186 cm⁻¹ (77% Se and 21% Cu), and adds 0.10. The polar vibrations' mean frequency, weighted by what each adds and taken over inverse squares, is 293 cm⁻¹. That leaves out those under 162 cm⁻¹, which together add only 0.09.", "The lowest optical vibration's kinetic energy is 63% Cu and 30% Se, and the highest one's 51% S and 48% Al."]}, "run_times": {"this_property": ["r²SCAN DFPT Γ-point phonons, permittivity and Born charges with their ground state (8 atoms, 96 k-points, 192-point k-mesh for the field's response in a reduced basis): 6.2 min on 16 vCPUs (AMD EPYC)."]}}